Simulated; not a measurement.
{"material": "amorphous B₀.₉Al₀.₁N₁ on GaN", "family": "amorphous insulators on GaN and silicon carbide", "design": {"channel": "GaN", "host": "B", "guest": "Al", "share": 0.1, "nitrogen": 1}, "what": "one cell of amorphous B₀.₉Al₀.₁N₁", "formula": "Al8B69N77", "method": "Quenched from the melt with the learned potential PET-MAD, which also gave the vibrations, and relaxed with its cell in r²SCAN (our DFT code). The gap with vibrations is from one snapshot, so its difference from the gap at rest is noisy. A gap is at Γ. It passes over one filled level for every 20 anions, and up to as many empty ones that are spread over fewer than ten atoms. The optical permittivity is from r²SCAN in VASP.", "check_against_measurements": {"summary": "Barriers for holes were compared with 18 photoemission values from three groups, mostly of simple oxides on GaN. A change of insulator within one group's values was 0.63 eV off, against 1.03 eV for predicting no change, but among the metal oxides alone it was hardly better than predicting no change. Barriers for electrons failed the same check (1.6 eV off, no better than no change), and oxynitrides, the interface's own dipole and the other properties are unchecked.", "properties": {"barrier for holes": {"bar": "missed, with an error in a change of 0.63 eV, where 0.5 was allowed and predicting no change gives 1.03", "least_change_taken_as_resolved": "0.65 eV"}}, "failed": {"barrier for electrons": "an error in a change of 1.63 eV, against a bar of 0.50 and 1.60 for predicting no change"}}, "known_limit": "Against 12 measured cases on GaN and SiC, ten of this method's conduction edges were within about 0.8 eV, as often high as low. MgO's was about 3 eV too low, and that of an oxide of Al and Ti 1.5 eV too high. So a change in the barrier for electrons between insulators was no better than predicting none.", "caveats": ["By our own rule, a cell is partly crystallised if its cations' strongest Bragg peak is over half a perfect crystal's. Glassy ones have 0.15 to 0.4 of it, and some lie between.", "The hybrid's gaps of these glasses can miss those of real films by about 2 eV either way. Silica's is 9.9 eV against a measured 8.9 (Afanas'ev and Stesmans, 2000), and MgO's barriers on GaN are 2.3 eV for holes and 0.1 for electrons, against a measured 1.2 and 2.8 (Supardan and colleagues, 2019)."], "quench_ps": 13.8, "partly_crystallised": false, "density_g_cm3": 1.951, "optical_permittivity_zz": 3.516, "gap_ev": {"r2scan": 3.262, "hse06": 4.104, "dielectric_dependent_pbe0": 5.167, "dielectric_dependent_pbe0_with_vibrations": 5.207}, "cations": {"Al": {"anions_around": 4.0, "median_bond_angstrom": 1.856}, "B": {"anions_around": 2.913, "median_bond_angstrom": 1.453}}, "largest_force_left_ev_angstrom": 0.063, "structure_from_learned_potential": {"lattice_angstrom": [[12.016, 0.0, 0.0], [0.0, 12.016, 0.0], [0.0, 0.0, 12.016]], "sites_fractional": [["Al", 0.5899, 0.6419, 0.2372], ["B", 0.5933, 0.7558, 0.6269], ["B", 0.7339, 0.2152, 0.1165], ["N", 0.4615, 0.352, 0.4813], ["N", 0.6544, 0.2856, 0.1849], ["N", 0.246, 0.3263, 0.0034], ["B", 0.8195, 0.2505, 0.2948], ["B", 0.7888, 0.9763, 0.798], ["N", 0.097, 0.4092, 0.8819], ["B", 0.3863, 0.064, 0.9245], ["B", 0.5486, 0.4806, 0.054], ["N", 0.8155, 0.3824, 0.2864], ["N", 0.3375, 0.3117, 0.6348], ["N", 0.2473, 0.3859, 0.4567], ["B", 0.6478, 0.5636, 0.6079], ["N", 0.6522, 0.5959, 0.3688], ["N", 0.851, 0.8209, 0.0766], ["B", 0.7704, 0.4719, 0.7234], ["B", 0.1866, 0.3275, 0.8972], ["Al", 0.8971, 0.3592, 0.4292], ["Al", 0.0907, 0.7387, 0.7553], ["N", 0.1048, 0.8663, 0.9945], ["B", 0.9382, 0.1691, 0.1688], ["B", 0.554, 0.1133, 0.046], ["B", 0.7676, 0.4007, 0.0397], ["B", 0.7888, 0.9784, 0.352], ["N", 0.6242, 0.2347, 0.8449], ["B", 0.3079, 0.1757, 0.8238], ["N", 0.6668, 0.4638, 0.0189], ["B", 0.3483, 0.3443, 0.5188], ["N", 0.9466, 0.2645, 0.8637], ["B", 0.9161, 0.4693, 0.5893], ["N", 0.0493, 0.0535, 0.9114], ["Al", 0.1962, 0.2493, 0.1187], ["N", 0.6093, 0.3936, 0.3491], ["B", 0.6898, 0.3615, 0.2703], ["B", 0.4279, 0.1449, 0.2459], ["B", 0.0628, 0.1101, 0.0157], ["B", 0.6471, 0.6883, 0.4415], ["Al", 0.3133, 0.4635, 0.0079], ["N", 0.1579, 0.9854, 0.2711], ["N", 0.0362, 0.7426, 0.2381], ["N", 0.3617, 0.0556, 0.2867], ["B", 0.8133, 0.8791, 0.9835], ["B", 0.4398, 0.6951, 0.7456], ["B", 0.6375, 0.9433, 0.6485], ["N", 0.0517, 0.1467, 0.6413], ["N", 0.6333, 0.8002, 0.3987], ["N", 0.0221, 0.8752, 0.8002], ["B", 0.9834, 0.3799, 0.8793], ["N", 0.0891, 0.748, 0.6003], ["B", 0.946, 0.542, 0.794], ["Al", 0.0251, 0.7922, 0.0973], ["N", 0.6414, 0.6734, 0.5588], ["N", 0.7068, 0.0044, 0.7096], ["N", 0.4594, 0.4877, 0.973], ["N", 0.6685, 0.1445, 0.0334], ["B", 0.4355, 0.2816, 0.6986], ["B", 0.4175, 0.5672, 0.1949], ["N", 0.0203, 0.9458, 0.6009], ["B", 0.0458, 0.0587, 0.5624], ["N", 0.7848, 0.2853, 0.001], ["B", 0.5479, 0.238, 0.2009], ["B", 0.0455, 0.1648, 0.3715], ["N", 0.3165, 0.5035, 0.1704], ["B", 0.8179, 0.2886, 0.6415], ["B", 0.5173, 0.1769, 0.8551], ["N", 0.0647, 0.2805, 0.4163], ["N", 0.4271, 0.6731, 0.2548], ["N", 0.824, 0.1829, 0.1965], ["B", 0.1767, 0.8083, 0.9304], ["N", 0.4963, 0.0905, 0.9417], ["N", 0.6786, 0.7585, 0.1929], ["B", 0.891, 0.5346, 0.0034], ["B", 0.6791, 0.825, 0.2934], ["N", 0.4053, 0.6547, 0.8539], ["B", 0.9788, 0.9428, 0.7128], ["N", 0.1551, 0.105, 0.0963], ["N", 0.2209, 0.2604, 0.8011], ["N", 0.6023, 0.6251, 0.9082], ["Al", 0.051, 0.282, 0.5785], ["N", 0.9655, 0.1779, 0.0513], ["N", 0.3448, 0.8711, 0.3079], ["B", 0.8603, 0.6949, 0.0439], ["B", 0.6926, 0.2202, 0.9442], ["B", 0.5755, 0.888, 0.4603], ["B", 0.6885, 0.5722, 0.9694], ["Al", 0.0089, 0.1438, 0.791], ["N", 0.4226, 0.2082, 0.7901], ["N", 0.5167, 0.9712, 0.4111], ["N", 0.2055, 0.3314, 0.2559], ["B", 0.7997, 0.0775, 0.6701], ["N", 0.7965, 0.6216, 0.9855], ["N", 0.7653, 0.909, 0.2648], ["N", 0.7473, 0.3537, 0.7154], ["N", 0.7941, 0.0296, 0.4458], ["N", 0.0508, 0.5994, 0.8071], ["N", 0.9668, 0.645, 0.0748], ["B", 0.0612, 0.7548, 0.3554], ["B", 0.8776, 0.4628, 0.2136], ["N", 0.3699, 0.6787, 0.6514], ["N", 0.8233, 0.2287, 0.4078], ["N", 0.2888, 0.072, 0.8799], ["N", 0.1466, 0.3844, 0.6402], ["B", 0.3782, 0.7684, 0.281], ["N", 0.5253, 0.5298, 0.1598], ["N", 0.077, 0.857, 0.4204], ["B", 0.2882, 0.6514, 0.8737], ["N", 0.9088, 0.3449, 0.5888], ["N", 0.4702, 0.2527, 0.2913], ["B", 0.2772, 0.9705, 0.2764], ["B", 0.1936, 0.4482, 0.5512], ["B", 0.4278, 0.9675, 0.3441], ["B", 0.802, 0.141, 0.4829], ["B", 0.9007, 0.2406, 0.9713], ["N", 0.1979, 0.5726, 0.5592], ["B", 0.9794, 0.5668, 0.3891], ["B", 0.1138, 0.0749, 0.2051], ["N", 0.9351, 0.4997, 0.4755], ["B", 0.0605, 0.8486, 0.5426], ["N", 0.0584, 0.6522, 0.4183], ["N", 0.2218, 0.7526, 0.8478], ["B", 0.6227, 0.6383, 0.7906], ["B", 0.096, 0.9668, 0.3775], ["B", 0.5076, 0.3316, 0.3726], ["B", 0.7702, 0.8311, 0.1718], ["N", 0.8876, 0.0291, 0.7436], ["N", 0.7935, 0.1731, 0.6028], ["N", 0.5576, 0.7253, 0.7351], ["B", 0.288, 0.6266, 0.6078], ["B", 0.2634, 0.4234, 0.2229], ["N", 0.9495, 0.5487, 0.2683], ["B", 0.4858, 0.5864, 0.9127], ["B", 0.6312, 0.4904, 0.4173], ["N", 0.544, 0.3262, 0.6728], ["B", 0.6378, 0.3074, 0.747], ["N", 0.0663, 0.0675, 0.4399], ["N", 0.4982, 0.1429, 0.1457], ["B", 0.1721, 0.33, 0.3772], ["N", 0.8817, 0.5207, 0.6936], ["B", 0.1099, 0.6554, 0.5291], ["N", 0.0241, 0.1442, 0.2519], ["B", 0.0548, 0.9374, 0.8993], ["N", 0.2334, 0.5566, 0.9164], ["B", 0.547, 0.3821, 0.5656], ["N", 0.6239, 0.4705, 0.5358], ["N", 0.9088, 0.4785, 0.8953], ["N", 0.5822, 0.8719, 0.5854], ["B", 0.231, 0.3179, 0.6933], ["N", 0.7739, 0.9249, 0.8977], ["N", 0.8628, 0.4549, 0.0965], ["B", 0.1257, 0.5277, 0.8714], ["N", 0.6779, 0.5543, 0.7247], ["B", 0.9869, 0.6386, 0.1985]]}, "structure_after_r2scan": {"lattice_angstrom": [[12.085, 0.006, -0.16], [0.006, 12.045, -0.229], [-0.16, -0.229, 11.937]], "sites_fractional": [["Al", 0.5938, 0.6307, 0.2411], ["B", 0.59, 0.7567, 0.6371], ["B", 0.7374, 0.2111, 0.1109], ["N", 0.4649, 0.3539, 0.4792], ["N", 0.6585, 0.2804, 0.1827], ["N", 0.2332, 0.3288, 0.0034], ["B", 0.8228, 0.2419, 0.2921], ["B", 0.7926, 0.9789, 0.7948], ["N", 0.0922, 0.4149, 0.8766], ["B", 0.385, 0.0731, 0.9132], ["B", 0.5425, 0.472, 0.0565], ["N", 0.8192, 0.3783, 0.2856], ["N", 0.3418, 0.3326, 0.6349], ["N", 0.2489, 0.3916, 0.4538], ["B", 0.6499, 0.5669, 0.6144], ["N", 0.6563, 0.5932, 0.3754], ["N", 0.8382, 0.8178, 0.077], ["B", 0.7722, 0.4754, 0.7299], ["B", 0.1814, 0.3339, 0.8922], ["Al", 0.9012, 0.3581, 0.4273], ["Al", 0.0894, 0.7391, 0.7537], ["N", 0.0906, 0.8636, 0.9945], ["B", 0.9412, 0.1636, 0.1654], ["B", 0.5565, 0.1102, 0.0356], ["B", 0.7626, 0.3971, 0.0396], ["B", 0.7842, 0.9775, 0.3536], ["N", 0.6258, 0.2354, 0.8403], ["B", 0.3097, 0.1905, 0.8157], ["N", 0.6598, 0.4564, 0.0193], ["B", 0.3524, 0.3541, 0.5165], ["N", 0.9498, 0.2652, 0.8666], ["B", 0.9164, 0.473, 0.5883], ["N", 0.0535, 0.0521, 0.9058], ["Al", 0.1938, 0.2474, 0.115], ["N", 0.6159, 0.3894, 0.3522], ["B", 0.6939, 0.3573, 0.2712], ["B", 0.4363, 0.1374, 0.2405], ["B", 0.0653, 0.1074, 0.0134], ["B", 0.6485, 0.6875, 0.4499], ["Al", 0.3051, 0.4643, 0.015], ["N", 0.1657, 0.9858, 0.2716], ["N", 0.0322, 0.7414, 0.2369], ["N", 0.3713, 0.0494, 0.2813], ["B", 0.8075, 0.8765, 0.9818], ["B", 0.4361, 0.6966, 0.7504], ["B", 0.6314, 0.9496, 0.6572], ["N", 0.0509, 0.1523, 0.6406], ["N", 0.6358, 0.7985, 0.4074], ["N", 0.0174, 0.8738, 0.7937], ["B", 0.9798, 0.3839, 0.8756], ["N", 0.0952, 0.7528, 0.5995], ["B", 0.9436, 0.5474, 0.7936], ["Al", 0.0151, 0.7894, 0.0967], ["N", 0.6409, 0.6755, 0.5677], ["N", 0.7045, 0.0152, 0.7132], ["N", 0.4504, 0.4841, 0.9771], ["N", 0.6703, 0.1398, 0.0247], ["B", 0.4377, 0.2953, 0.698], ["B", 0.419, 0.5583, 0.2032], ["N", 0.0275, 0.9501, 0.5991], ["B", 0.0489, 0.0618, 0.5608], ["N", 0.7861, 0.2811, 0.9999], ["B", 0.5553, 0.2296, 0.1987], ["B", 0.0481, 0.1626, 0.3703], ["N", 0.3151, 0.498, 0.1808], ["B", 0.8196, 0.2927, 0.6426], ["B", 0.5179, 0.1806, 0.846], ["N", 0.0669, 0.2795, 0.4157], ["N", 0.4319, 0.6681, 0.2593], ["N", 0.8278, 0.1756, 0.1909], ["B", 0.1674, 0.8069, 0.935], ["N", 0.4964, 0.0934, 0.9289], ["N", 0.6769, 0.748, 0.1989], ["B", 0.8841, 0.5347, 0.0038], ["B", 0.6765, 0.8185, 0.3005], ["N", 0.3982, 0.646, 0.8514], ["B", 0.9806, 0.9437, 0.7071], ["N", 0.158, 0.1005, 0.0954], ["N", 0.2248, 0.2748, 0.7942], ["N", 0.5913, 0.6162, 0.912], ["Al", 0.0504, 0.2858, 0.5794], ["N", 0.9683, 0.1746, 0.0488], ["N", 0.3485, 0.8678, 0.31], ["B", 0.8483, 0.6921, 0.0427], ["B", 0.6936, 0.2155, 0.9392], ["B", 0.5766, 0.8859, 0.4691], ["B", 0.6782, 0.5641, 0.9717], ["Al", 0.012, 0.1449, 0.7893], ["N", 0.4237, 0.2181, 0.7835], ["N", 0.5192, 0.9688, 0.4193], ["N", 0.2063, 0.3249, 0.2562], ["B", 0.7994, 0.08, 0.6678], ["N", 0.7845, 0.6161, 0.9856], ["N", 0.7537, 0.9073, 0.2662], ["N", 0.7501, 0.3562, 0.7184], ["N", 0.7935, 0.0278, 0.4507], ["N", 0.0476, 0.6047, 0.8089], ["N", 0.9556, 0.6421, 0.0731], ["B", 0.0643, 0.7546, 0.3543], ["B", 0.8755, 0.4603, 0.2119], ["N", 0.3677, 0.693, 0.6513], ["N", 0.8303, 0.2242, 0.4054], ["N", 0.288, 0.089, 0.8692], ["N", 0.147, 0.3918, 0.634], ["B", 0.3825, 0.7639, 0.2855], ["N", 0.5238, 0.5158, 0.1673], ["N", 0.0879, 0.8579, 0.419], ["B", 0.2839, 0.6511, 0.8779], ["N", 0.9075, 0.3489, 0.5878], ["N", 0.479, 0.246, 0.2886], ["B", 0.2841, 0.9672, 0.2745], ["B", 0.1935, 0.4538, 0.5474], ["B", 0.4335, 0.9651, 0.3459], ["B", 0.8069, 0.1413, 0.4835], ["B", 0.9027, 0.239, 0.9712], ["N", 0.1991, 0.577, 0.558], ["B", 0.9806, 0.5674, 0.3883], ["B", 0.1189, 0.0726, 0.2048], ["N", 0.9427, 0.5, 0.4754], ["B", 0.0696, 0.8524, 0.5414], ["N", 0.0596, 0.654, 0.4164], ["N", 0.221, 0.7543, 0.8548], ["B", 0.6177, 0.6379, 0.7981], ["B", 0.1044, 0.9666, 0.3769], ["B", 0.514, 0.3284, 0.3723], ["B", 0.7595, 0.8259, 0.1733], ["N", 0.8875, 0.027, 0.7365], ["N", 0.797, 0.1758, 0.6029], ["N", 0.5534, 0.7256, 0.7441], ["B", 0.2872, 0.6349, 0.6083], ["B", 0.266, 0.4178, 0.2332], ["N", 0.9469, 0.5484, 0.2671], ["B", 0.4763, 0.5782, 0.9136], ["B", 0.6356, 0.4887, 0.4216], ["N", 0.5469, 0.334, 0.674], ["B", 0.6413, 0.3111, 0.7471], ["N", 0.0708, 0.0677, 0.4387], ["N", 0.5046, 0.1331, 0.14], ["B", 0.172, 0.3287, 0.3761], ["N", 0.8783, 0.5263, 0.692], ["B", 0.1132, 0.6592, 0.527], ["N", 0.0269, 0.1383, 0.25], ["B", 0.0494, 0.9358, 0.8947], ["N", 0.2274, 0.5617, 0.9263], ["B", 0.5506, 0.3858, 0.567], ["N", 0.6271, 0.4723, 0.5401], ["N", 0.9039, 0.4813, 0.8904], ["N", 0.5781, 0.8714, 0.5961], ["B", 0.2343, 0.3333, 0.6894], ["N", 0.783, 0.923, 0.8916], ["N", 0.8571, 0.4543, 0.0946], ["B", 0.1213, 0.5336, 0.8744], ["N", 0.6796, 0.5582, 0.7318], ["B", 0.9808, 0.6373, 0.1978]]}, "run_times": ["r²SCAN and HSE06 on the channel's crystal in our DFT code (4 atoms): 11 s on 16 vCPUs (Intel Xeon).", "melt, quench and vibrations of the glass with PET-MAD, 6 runs (154 atoms): 3,188 to 6,088 s each on 4 vCPUs (AMD EPYC).", "r²SCAN relaxation of the glass in our DFT code, 5 runs (154 atoms): 129 to 346 s each on 16 vCPUs (AMD EPYC, Intel Xeon).", "levels of the glass in our DFT code, once with HSE06 and twice with dielectric-dependent PBE0, 5 runs (154 atoms): 174 to 491 s each on 16 vCPUs (AMD EPYC, Intel Xeon).", "r²SCAN relaxation of the glass in our DFT code, with no result: 272 s on 16 vCPUs (AMD EPYC).", "melt and quench of the insulator on the channel with PET-MAD, 10 runs (340 atoms): 1,468 to 4,563 s each on 16 vCPUs (AMD EPYC, Intel Xeon).", "r²SCAN relaxation of the stack in our DFT code, 10 runs (430 atoms): 308 to 1,244 s each on 16 vCPUs (AMD EPYC, Intel Xeon)."]}